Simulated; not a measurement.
{"step": "Ti(CH3)Cl* → Ti(CH3)* + Cl*", "face": "Al₃Ti(110)", "about": "Part of a network of reactions for the thermal atomic layer deposition of Al3Ti on itself. The slab was cut from the crystal at rev-vdW-DF2's lattice (a = 3.833, c = 8.610 Å), and is 8.1 Å thick, with its lowest 57% of atoms held and Al outermost. In rev-vdW-DF2 it had the lowest surface energy of 23 endings of 9 low-index faces that aren't polar, each in its smallest cell, at chemical potentials midway between those of the film's equilibria with its two neighbouring solids. In rev-vdW-DF2's tests of this slab with Cl, CO and an adatom, a finer k-mesh than the energies' moved an energy of adsorption by up to 0.03 eV (1.9%), a wider cell (where the site was the same) by 0.007 eV (0.5%), and more held layers by 0.07 eV (4.5%), where the percentages are of those energies' mean size.", "method": "Plane-wave PAW DFT in our DFT code. rev-vdW-DF2 made the structures and vibrations, from starts that learned potentials proposed, and r²SCAN+rVV10, optB88-vdW and RPBE are single points on those structures. optB88-vdW is close kin to rev-vdW-DF2, so their agreement shows little, and RPBE has no dispersion, so it binds large fragments too weakly. A star marks what is adsorbed. Each fragment is alone in its cell on a clean face, where a film that grows is crowded and rough. Energies are electronic, with no zero-point energy unless they say so. The slab is Al66Ti18, with its lowest 48 atoms held, in a cell of 1.40 nm² by 25 Å, with a dipole correction. Its k-mesh is 2×2 shifted for structures and 3×3 shifted for energies, which are extrapolated from a Gaussian smearing of 0.2 eV. Each energy had a search for lower electronic states. rev-vdW-DF2's also tested for a magnet, and the other methods have spin only where it found one. Wavenumbers are with the slab held still, so by the reduced mass the stretch of a bond to one of its atoms is too low, by up to about half where that atom is much the lighter. Reactants and products are each at their lowest found, and apart, from runs that aren't among those timed here. Atoms count as bonded within 1.22 times the sum of their covalent radii plus 0.1 Å, and hollows of different stacking aren't told apart.", "search": "The learned potential PET-MAD began 18 scans and 40 guesses with the bonds half made, and refined the lowest, which it also tried at 24 other places. Another learned potential climbed from 32 copies of the lowest tops. DFT tried 4 of the lowest paths, and a lower one may exist. Moves between sites and conformers are taken to be faster than the step. One calculator jumped between all these structures, which is the likely cause of any warning on its trajectory's energy.", "known_errors": ["Against 15 barriers of small molecules on Ru, Rh, Ir and NiAl, derived from measurements (three are those of functionals that match molecular beams, one of them RPBE), the mean absolute error was 0.41 eV (46% of the mean size) in rev-vdW-DF2, 0.50 (55%) in r²SCAN+rVV10, 0.35 (39%) in optB88-vdW and 0.16 (18%) in RPBE. On average rev-vdW-DF2 put the 7 from the gas 0.56 eV (77%) too low, the 5 splittings on the surface 0.29 eV (31%) too low and the 3 recombinations 0.28 eV (22%) too high. In rev-vdW-DF2, 29 differences between them of over 0.2 eV (0.87 on average) were 58% off, and 86% had the right sign. So rev-vdW-DF2 missed our pass mark (0.2 eV and 25%, with differences under 50% off and 85% right in sign). RPBE met it. Trends between faces are barely tested. No measured case had a halogen, a precursor or a large ligand, or was on Mo or a silicide.", "In all 26 whole reactions that were checked against tabulated enthalpies (of metal halides, carbonyls and RuO₄), all four methods put the way from the gaseous precursor to the film too far uphill, by a mean 1.6 to 1.9 eV a molecule (47% to 57% of the mean size). Their spread doesn't show this error, and how it's shared among the steps is unknown.", "A random 162 steps were searched again on PET-MAD alone, about three times as hard and from another seed. In rev-vdW-DF2 its top was over 0.1 eV lower (about 14% of a typical barrier) in 24, and that much higher in 11. Only 10 of the lower ones were converged saddles that lead to the products, and those were at most 0.5 eV lower.", "As a test of the program alone, VASP made r²SCAN+rVV10 single points on the same structures for 1099 steps of smaller fragments without spin. Its barriers differed from our DFT code's by a mean 0.004 eV (0.6% of their mean size), and by at most 0.03."], "outcome": "The top is a saddle that was converged on DFT's forces, with a negative curvature along its mode. DFT relaxations from its two sides gave the structures before and after it. Those could stop at 0.05 eV/Å, so either may be a shelf and no true minimum.", "top_above_the_reactants_eV": {"r²SCAN+rVV10": 1.02, "RPBE": 1.01}, "reaction_energy_eV": {"rev-vdW-DF2": 0.88, "r²SCAN+rVV10": 0.77, "optB88-vdW": 0.87, "RPBE": 0.8, "range": "0.11 eV, 13% of their mean size (0.11 eV without RPBE)", "signs": "agree"}, "rates": {"about": "By transition-state theory, at kT/h over the highest in free energy of the top and the two sides, with no tunnelling, diffusion or count of equivalent paths. Where two fragments meet, a constant is per site, and is to be multiplied by both coverages. The adsorbate's atoms vibrate harmonically on a rigid slab, with imaginary modes and those under 50 cm⁻¹ raised to that, which understates the entropy of what is loosely bound.", "°C": [200, 300, 400], "forward": {"rev-vdW-DF2_zero_point_change_to_the_top_eV": -0.02, "rev-vdW-DF2_prefactor_over_the_top_at_300_°C_per_s": "5.1e+12", "log10_rate_constant_per_s": {"rev-vdW-DF2": [1.0, 3.1, 4.5], "r²SCAN+rVV10": [2.1, 4.0, 5.3], "optB88-vdW": [1.0, 3.0, 4.5], "RPBE": [2.1, 4.0, 5.3], "range": [1.1, 1.0, 0.8], "range_without_RPBE": [1.1, 1.0, 0.8]}}, "backward": {"rev-vdW-DF2_zero_point_change_to_the_top_eV": -0.01, "rev-vdW-DF2_prefactor_over_the_top_at_300_°C_per_s": "3.8e+12", "log10_rate_constant_per_s": {"rev-vdW-DF2": [10.1, 10.6, 10.9], "r²SCAN+rVV10": [10.0, 10.5, 10.8], "optB88-vdW": [10.0, 10.5, 10.8], "RPBE": [10.5, 10.8, 11.1], "range": [0.5, 0.3, 0.3], "range_without_RPBE": [0.1, 0.1, 0.1]}}}, "in_rev-vdW-DF2": {"apart": {"Ti(CH3)Cl*": "Ti to 4 Al and 1 Ti; C to 1 Al; Cl to 1 Al", "Ti(CH3)*": "Ti to 4 Al and 1 Ti; C to 1 Al", "Cl*": "Cl to 2 Al"}, "along_the_path": {"before": {"eV_against_the_top_on_the_structures_mesh": -0.95, "parting_Ti1–Cl6_Å": 2.26, "bonded": "Ti to 5 Al; C to 1 Al"}, "top": {"eV_against_the_top_on_the_structures_mesh": 0.0, "parting_Ti1–Cl6_Å": 3.29, "bonded": "Ti to 5 Al; C to 1 Al; Cl to 2 Al"}, "after": {"eV_against_the_top_on_the_structures_mesh": -0.11, "parting_Ti1–Cl6_Å": 4.68, "bonded": "Ti to 5 Al; C to 1 Al; Cl to 1 Al"}}, "at_the_top": {"bonds_to_the_slab_Å": {"Ti1–Al(s)": [2.57, 2.69, 2.72, 2.81, 2.84], "C2–Al(s)": [2.27], "Cl6–Al(s)": [2.49, 2.53]}, "own_bonds_Å": {"Ti1–C2": 2.12, "C2–H5": 1.1}, "bader_charge_e": -0.66, "bader_charges_e": {"Ti1": 0.86, "C2": -0.7, "H3": -0.0, "H4": -0.01, "H5": 0.05, "Cl6": -0.86}, "work_function_eV": {"clean": 4.3, "with_it": 4.1}, "moment_of_the_cell_μB": 0.55, "largest_move_of_a_slab_atom_Å": 0.27, "wavenumbers_cm-1": "68i 54 91 119 160 184 209 231 311 383 551 567 1127 1360 1392 2732 2821 3017", "structure_Å": "Ti1 0.00 0.00 1.20; C2 -1.31 1.25 2.30; H3 -0.40 1.43 2.93; H4 -1.76 0.25 2.54; H5 -2.05 1.99 2.63; Cl6 2.52 1.91 2.10; Al(s) -0.14 -0.11 -1.37; Al(s) 1.21 -2.26 0.03; Al(s) -1.46 2.01 0.16; Al(s) -1.45 -2.18 0.09; Al(s) 1.20 2.10 -0.05; Al(s) 3.95 2.06 0.07"}}, "doubts": ["Some of these results are doubtful; see the notes after them."], "notes_on_the_results": {"doubts": ["The top had the program's warning on its electronic state: unconfirmed state."]}, "run_times": ["a search for a fragment's poses with the learned potential PET-MAD (90 atoms): 484 s on 16 vCPUs (AMD EPYC).", "a search for a step's saddles with the learned potential PET-MAD (90 atoms): 858 s on 16 vCPUs (AMD EPYC).", "rev-vdW-DF2 search for a saddle and its ends in our DFT code, with the learned potential PET-MAD choosing the steps (90 atoms): 5,112 s on 16 vCPUs (Intel Xeon).", "rev-vdW-DF2 relaxation of a slab in our DFT code (84 atoms): 22 s on 16 vCPUs (AMD EPYC).", "rev-vdW-DF2 single point on a slab in our DFT code, with a search for lower electronic states, 3 runs (84 to 90 atoms): 16 to 623 s each on 16 vCPUs (AMD EPYC, Intel Xeon).", "r²SCAN+rVV10 single point on a slab in our DFT code, with a search for lower electronic states, 2 runs (84 to 90 atoms): 87 to 1,009 s each on 16 vCPUs (AMD EPYC).", "optB88-vdW single point on a slab in our DFT code, with a search for lower electronic states, 2 runs (84 to 90 atoms): 23 to 174 s each on 16 vCPUs (AMD EPYC).", "RPBE single point on a slab in our DFT code, with a search for lower electronic states, 2 runs (84 to 90 atoms): 21 to 131 s each on 16 vCPUs (AMD EPYC).", "searches for saddles and their ends with a learned potential, and not DFT (90 atoms): 31 s on one shared H100.", "rev-vdW-DF2 force constants of an adsorbate by finite differences in our DFT code (90 atoms): 2,932 s on 16 vCPUs (Intel Xeon)."]}